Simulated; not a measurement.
{"formula": "K4OIBr", "space_group": "I4mm", "property": "refractive index and optical absorption", "method": {"name": "r²SCAN+rVV10 by independent particles, moved to HSE06's gap, without excitons, local fields, phonons or spin–orbit coupling", "program": "dft", "known_error": "In our tests on 54 crystals with direct gaps over 1.2 eV, it missed the refractive index measured below the gap by 3% on average, while Abbe numbers were about a quarter too high, and absorption near the edge was often only half the measured."}, "notes": ["If p, d or f levels of I form a band edge, spin–orbit coupling mixes them, which can brighten a weak or forbidden transition, though not one that parity forbids, and can shrink the spread between polarisations.", "The onsets share the error of HSE06's gap. In our tests on 150 semiconductors to which it gave 1 to 4 eV, HSE06 missed the measured gap by 0.3 eV on average, and was up to about 1 eV too narrow in ionic ones.", "The remaining notes are on the crystal's structure and ground state.", "The gap in r²SCAN+rVV10 is typically 20 to 30% too narrow, by our tests."], "structure": {"cell": {"a": 5.156, "c": 16.876}, "sites": [["K", "2a", 0, 0, 0], ["K", "2a", 0, 0, 0.3025], ["K", "4b", 0, 0.5, 0.1456], ["O", "2a", 0, 0, 0.1502], ["I", "2a", 0, 0, 0.7966], ["Br", "2a", 0, 0, 0.5066]], "relaxed_in": "r²SCAN+rVV10", "starting_structure": "a calculated one from the Open Quantum Materials Database"}, "values": {"refractive_index_at_long_wavelengths": 1.66, "electronic_permittivity": 2.75, "refractive_index_at_589_nm": 1.7, "refractive_index_at_589_nm_by_polarisation": {"across c": 1.7, "along c": 1.71}, "birefringence_at_long_wavelengths": 0.016, "birefringence_at_589_nm": 0.015, "abbe_number": null, "onset_of_direct_absorption_at_1_per_μm_eV": 2.8, "onset_above_band_gap_eV": 0.43, "onset_of_direct_absorption_at_10_per_μm_eV": 5.59, "direct_absorption_at_589_nm_per_μm": 0, "efficiency_of_an_ideal_solar_cell_0.5_μm_thick_by_direct_absorption_percent": 9.1}, "ground_state": {"method": "r²SCAN+rVV10", "program": "dft", "energy_above_hull_meV_per_atom": 8, "magnetic_order": "none"}, "notes_on_the_results": {"notes": ["Every transition is moved up by 0.85 eV, which makes the least direct gap 2.37 eV, as in HSE06. That is also its band gap.", "The transition across r²SCAN+rVV10's least direct gap, at Γ, is weak: its Kane energy 2|p|²/m is 0.29 eV, as a mean over polarisations (0.44 across c and 0.00 along c). That is summed over the 2 transitions within about 0.03 eV of the lowest. No transition at that point up to 3.0 eV higher has a mean Kane energy of 1 eV.", "Direct absorption that is under 1 per μm, but can still matter in a thick piece, begins at the least direct gap of 2.37 eV.", "Some polarisation reaches 1 per μm at 2.49 eV, and at 2.83 eV all of them do, a spread of 0.34 eV. By axis, it is first reached at 2.49 eV across c and 2.83 eV along c.", "Up to 9 eV, the mean ε₂, smoothed by 0.1 eV, has peaks of 4.2 at 7.9 eV and 3.8 at 8.7 eV.", "The mean index rises by 0.0395 from 656 to 486 nm, for an Abbe number of 17.8, which doesn't count, since the crystal absorbs at or near those wavelengths.", "Sunlight (AM1.5G) offers 7.9 mA/cm² above the band gap of 2.37 eV, of which a film 500 nm thick on a mirror, with no reflection at its front, absorbs 4.8. With only the radiative loss of a perfect absorber with that gap, a film's efficiency would be 9.1%."]}, "run_times": {"this_property": ["HSE06 single point with band energies (7 atoms, 75 k-points, bands at 2 k-points): 24 s on 16 vCPUs (Intel Xeon).", "r²SCAN+rVV10 single point with independent-particle optics (7 atoms, 72 k-points, 73 bands, k·p interpolation between the k-points): 36 s on 4 vCPUs (Intel Xeon).", "r²SCAN+rVV10 single point with independent-particle optics (7 atoms, 72 k-points, 1 k-point for the optics, 15 empty bands): 32 s on 4 vCPUs (Intel Xeon).", "Together these used 11 vCPU-minutes."]}}